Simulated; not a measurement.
{"formula": "RbC4N5", "space_group": "P2_1/c", "property": "point defect", "of": {"defect": "C vacancy", "site": ["C", "4e", 0.4516, 0.7367, 0.6467]}, "method": {"name": "r²SCAN supercell at one k-point, searched from several starting structures in PBEsol, corrected for its size, and set against HSE06's band edges", "program": "VASP 6.6.1, with our DFT code for the band edges and the permittivity, and pydefect 0.10.1 for the correction"}, "notes": ["Charges from +2 to −2 were calculated, in a supercell of 80 atoms whose images lie 10.4 Å apart. There, at one mean-value k-point, away from Γ, VASP relaxed 20 defect structures with PBEsol, and then, with r²SCAN, the best at each charge that the defect held. A relaxation stops, often at its first step in the second functional, once it is predicted to gain under 4 meV more in the first or 8 meV in the second, and that gain is counted. One that runs out of steps may have up to 50 meV left. The size correction (after Kumagai and Oba) uses a static permittivity of 3.8 to 4.1 by axis. Of the four sites that C has, only three were calculated.", "The remaining notes are on the crystal's structure and ground state.", "The gap in r²SCAN is typically 20 to 30% too narrow, by our tests."], "caution": "Some of these results are doubtful; see the notes after them.", "structure": {"cell": {"a": 9.424, "b": 10.64, "c": 7.069, "beta": 102.88}, "sites": [["Rb", "4e", 0.1806, 0.1486, 0.4316], ["C", "4e", 0.1922, 0.5445, 0.4852], ["C", "4e", 0.1938, 0.6764, 0.4755], ["C", "4e", 0.3075, 0.7396, 0.0478], ["C", "4e", 0.4516, 0.7367, 0.6467], ["N", "4e", 0.0765, 0.7458, 0.3923], ["N", "4e", 0.1169, 0.6346, 0.9139], ["N", "4e", 0.192, 0.064, 0.9955], ["N", "4e", 0.2548, 0.6224, 0.0066], ["N", "4e", 0.4297, 0.2182, 0.7711]], "relaxed_in": "r²SCAN", "starting_structure": "a measured one from the Crystallography Open Database"}, "values": {"host_band_gap_eV": 4.99, "stable_charges": [1, 0, -1], "transition_levels": [{"charges": "+1/0", "above_valence_band_eV": 0.95, "below_conduction_band_eV": 4.04}, {"charges": "0/-1", "above_valence_band_eV": 4.05, "below_conduction_band_eV": 0.94}], "formation_energy_with_fermi_level_at_valence_band_top_eV": {"+1": 0.8, "0": 1.75, "-1": 5.79, "-2": 11.7}, "formation_energy_with_fermi_level_in_mid_gap_eV": 1.75, "growth_for_these_energies": {"chemical_potentials_from_elements_at_0_K_eV": {"C": 0.0}, "in_equilibrium_with": ["the phases into which the crystal would decompose, in its place", "elemental C"]}, "unpaired_electrons": {"+1": 1, "0": 2, "-1": 1}, "capture_of_a_carrier": {"charge_before": 1, "captures": "electron", "zero_phonon_line_eV": 4.04, "relaxation_energy_eV": 0.84, "mean_phonon_energy_meV": 93, "huang_rhys_factor": null, "classical_barrier_to_nonradiative_capture_eV": 3.05, "emission_peak_if_radiative_eV": 3.2, "emission_width_at_300_K_eV": 0.68}}, "ground_state": {"method": "r²SCAN", "program": "our DFT code", "energy_above_hull_meV_per_atom": 294, "magnetic_order": "none"}, "notes_on_the_results": {"notes": ["Aligned by the mean electrostatic potential, HSE06's valence-band top lies 0.39 eV below r²SCAN's, and its conduction-band bottom 0.43 eV above r²SCAN's, whose gap is 4.17 eV with the supercell's settings. Unless it is said below, a deep level stays put while those edges move, so its depth changes by that edge's shift.", "At a charge of 0, with two unpaired electrons and 60% of the atoms' spin on one N, one N atom nearby moves 1.0 Å, into the empty site, and then has 1 C at 1.31 Å. At a charge of −1, with one unpaired electron and 77% of the atoms' spin on one N, one N atom nearby moves 1.0 Å, into the empty site, and then has 1 C at 1.32 Å. At a charge of +1, with one unpaired electron and 71% of the atoms' spin on one N, one N atom nearby moves 1.5 Å, into the empty site, and then has 1 C at 1.26 Å.", "By these energies the crystal can't form from N₂ at 1000 K and 1 bar (−1.03 eV for N), so, of the growths that its competing phases allow, the one that needs the least of that gas is taken, whether or not it is the best. These energies put the crystal 290 meV per atom above its competing phases of other formulas, so it is taken as level with them, which narrows the chemical potentials' range or fixes them.", "At a charge of +1 the defect can capture an electron from the conduction-band bottom, which frees 4.04 eV. The atoms then move, by 8.9 amu^½ Å in mass-weighted distance, and give 0.84 eV to phonons, so the emission peaks at 3.20 eV. Of that relaxation, 0.28 eV is the correction for the cell's size, mostly for the ions' polarisation beyond it. The motion and its forces are only those within the cell. By the forces that set off that motion, the phonons' mean energy is 93 meV, and so the Huang–Rhys factor is 9.0. That makes the band 0.66 eV wide at half its height in the cold, and 0.68 eV at 300 K. The two states' parabolas cross 3.1 eV up, which is the classical barrier to capture without light. Any error in HSE06's gap passes into these energies. Stiff modes rule the phonons' mean energy, and far softer ones the atoms' motion, so that Huang–Rhys factor can't be trusted. The electron is taken from its band's edge, though by this method it first traps itself in this crystal, by perhaps 0.40 eV, which would lower the zero-phonon line by as much. In our tests in GaN, this method's emission peaks were 0.15 to 0.9 eV too low.", "It didn't settle on every site, so a lower one may have been missed.", "With the Fermi level at the valence-band top, the formation energy is 1.81 eV at a charge of +2. By these runs that charge is never stable, and in a larger cell the defect may not keep it.", "No growth is in equilibrium with so unstable a crystal. Its own atoms' chemical potentials are on average 0.29 eV higher than those that are used, and one element's may be many times that, which would shift the formation energies, but not the levels.", "The size correction reaches 1.7 eV, so the energy at a charge of −2 is less sure. Each charge's spin was chosen at a k-point that splits degenerate levels, and in PBEsol unless another came close there, so a higher one may be the true one. Only the nearest neighbours are listed, so longer bonds may be left out. HSE06 often makes so wide a gap too narrow, by a few tenths of an eV or, in the widest, by over 2 eV, so levels may lie further from one edge or both than is given, and one just inside the true gap may be missed. The edges' error also passes into the formation energies of charged states, and of those with a shallow or localised carrier."], "on_the_method": {"known_error": "This sort of defect wasn't checked systematically, but donors' levels deeper than 0.1 eV were 0.4 eV from measured ones on average, and anion vacancies' 0.6 eV; formation energies were 0.5 eV off for Schottky and Frenkel pairs, nearly all in halides, and a like calculation of neutral oxygen vacancies was 0.8 eV off."}}, "run_times": {"this_property": ["Our DFT code, r²SCAN single point (40 atoms, 20 k-points): 16 s on 4 vCPUs (Intel Xeon 6975P-C).", "Our DFT code, HSE06 single point with band energies (40 atoms, 12 k-points, bands at 1 k-point): 2.2 min on 32 vCPUs (AMD EPYC).", "Our DFT code, r²SCAN single point with band energies (40 atoms, 36 k-points, bands at 4 k-points): 7 s on 16 vCPUs (AMD EPYC).", "Our DFT code, r²SCAN DFPT Γ-point phonons, permittivity and Born charges with their ground state (40 atoms, 20 k-points, further k-points of its own for the field's response): 2.6 min on 16 vCPUs (AMD EPYC).", "pydefect, finite-size charge corrections, 18 runs: 2 to 4 s each on 4 vCPUs, summing to 40 s.", "Its runs, timed or not, include those on the perfect crystal, and any on an element, but not those behind its hull of competing phases."]}}